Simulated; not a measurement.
{"material": "amorphous SiO₂/largely crystalline HfO₂ with an oxide layer of Zr", "family": "dipole layers between amorphous silica and largely crystalline hafnia", "design": {"dopant": "Zr", "codopant": null, "share": 50}, "added_cations_1e14_per_cm2": {"Zr": 7.26}, "method": "Learned potentials made this structure. NEP89 quenched the two films, and PET-MAD relaxed them, and then, with every mass set to 25 u, melted the middle of the stack at 5000 K, held it at 3200 K for 4.5 ps, cooled it to 1400 K in 9 ps and then to 100 K, and relaxed it. r²SCAN at 500 eV (PAW, Γ point, dipole correction) then relaxed it for up to 12 steps, towards 0.12 eV/Å. Atoms tagged 0 stayed where the potentials put them, and those tagged 2 moved as one body. The undoped stacks' and crystalline oxides' values were calculated beforehand in the DFT code, with the same PAW files. A threshold shift is the vacuum step of a blank, which is the same stack with a layer of HfO₂, less this stack's.", "check_against_measurements": "This method missed its check: for six elements, differences between mean shifts were 0.32 V off, where 0.25 was allowed and predicting no change gives 0.44. That supports a large change's direction, and not its size. The other quantities are unchecked. No measured shift was compared for Zr.", "limits": "There is no silicon channel, gate metal or fixed charge, and the layer was put at the interface by hand. The potentials have no explicit long-range electrostatics. PET-MAD's energies favour large dipoles more than r²SCAN's do, so it probably exaggerates differences between layers. The slab's free faces can set its gap. The melt's height is fixed by an assumed volume for each oxide, which the added thickness mostly repeats.", "note": "This is one small glass. Its step scatters from glass to glass by 0.6 to 1.2 V, depending on the layer, so only the mean of many is a prediction. A state's shares are as the DFT code divides it among the atoms, and another division would give other shares.", "zero_of_the_shifts": "The blank only adds HfO₂ to HfO₂, which should shift nothing, yet its vacuum step lies 0.26 ± 0.05 V from that of the stack with no layer, for an unknown cause. So the zero of these shifts is unsure by about that much, and those from the blank were mostly more negative than the measured ones. This layer's mean shift is negative from the blank and positive from the stack with no layer, so the calculation doesn't show which way it moves a threshold.", "threshold_shift_of_all_cells_V": {"mean": -0.075, "standard_error": 0.065, "cells": 125, "mean_from_the_stack_with_no_layer": 0.199}, "r2SCAN": {"vacuum_step_hafnia_less_silica_eV": -1.428, "slab_gap_eV": 4.403, "highest_filled_state_shares": {"O": 0.95, "Si": 0.01, "Hf": 0.04, "Zr": 0.01}, "lowest_empty_state_shares": {"O": 0.4, "Si": 0.0, "Hf": 0.57, "Zr": 0.03}, "threshold_shift_V": 0.077, "largest_force_left_eV_per_angstrom": 0.176, "dopants": {"Zr": {"effective_coordination_number": 5.43, "oxygen_bond_angstrom": 2.092, "share_of_its_oxygens_on_Si": 0.34, "share_of_its_oxygens_on_Hf": 0.53}}, "Si_O_Si_bridges": 42, "oxygens_on_one_Si": 12, "O_O_bonds": 0}, "structure_from_the_learned_potentials": {"cell_angstrom": [10.5, 10.5, 29.0], "elements": "O O O O Si O O Si O Si O Si O O O O O Si Si O O Si Si Si O Si O O O Si O O O Si Si O O O Si O Si O O Si O Si O O Si O O O O O Si O O O O O O Si O Si Si O O O Si O O Si O O Hf O O O O O Hf O Hf Hf O O O Hf Hf O Hf Hf O O Hf Hf O O O O O O O O O Hf O O Hf Hf O O O O O O O Hf O O O Hf Hf Hf O Hf Hf O O O Hf O O O Hf O O O Hf O Hf O Hf O Zr O Zr Zr O Zr Zr O Zr O O O O O O O O O O Zr O Zr O O", "tags": "111010101100111010101010011111110101000001110000000000011001110011110001112212122212112122222111111122121221212212112121112111222212211221112122111111111111111111111111", "positions_angstrom": [[2.963, 5.522, 11.722], [8.041, 8.22, 9.957], [2.106, 1.995, 12.635], [5.884, 2.443, 5.661], [1.801, 1.199, 11.26], [0.564, 1.267, 5.576], [7.071, 2.552, 12.04], [8.22, 1.629, 8.461], [9.014, 5.934, 9.23], [4.452, 6.214, 11.9], [4.979, 0.571, 7.426], [3.121, 4.092, 7.844], [5.108, 4.313, 14.699], [0.17, 8.794, 9.836], [0.498, 8.169, 13.496], [8.508, 2.124, 5.421], [10.345, 0.232, 14.034], [9.2, 8.319, 6.038], [1.524, 8.244, 9.152], [8.0, 7.351, 5.432], [5.729, 0.919, 10.076], [5.835, 0.018, 8.679], [9.436, 8.354, 10.805], [1.862, 1.843, 8.938], [3.276, 1.653, 5.792], [4.321, 7.955, 9.2], [8.509, 2.004, 9.998], [3.145, 4.756, 9.311], [0.627, 4.711, 10.626], [2.098, 5.391, 10.377], [8.664, 4.358, 11.301], [1.618, 6.746, 9.69], [7.012, 6.582, 7.709], [9.654, 5.44, 10.631], [3.934, 6.487, 6.331], [2.989, 8.858, 9.518], [9.583, 1.3, 7.658], [5.411, 6.386, 5.636], [4.66, 1.943, 6.611], [0.157, 7.94, 5.389], [6.974, 6.236, 6.108], [1.432, 10.22, 11.872], [2.991, 1.468, 10.113], [8.65, 2.725, 11.438], [1.915, 0.639, 7.846], [9.534, 1.0, 6.054], [1.792, 3.168, 7.976], [2.84, 7.321, 5.471], [8.152, 7.243, 8.669], [7.395, 0.229, 8.273], [2.162, 9.77, 5.586], [4.149, 7.168, 7.772], [7.429, 4.682, 5.79], [3.195, 5.057, 6.556], [1.643, 8.293, 5.968], [5.148, 9.506, 14.484], [4.68, 7.052, 10.492], [9.048, 9.944, 5.787], [7.467, 2.858, 7.703], [7.482, 7.744, 13.208], [4.815, 1.514, 12.59], [2.125, 9.672, 16.262], [4.41, 3.12, 7.7], [1.981, 0.748, 6.201], [6.073, 1.19, 11.648], [0.697, 1.715, 10.111], [5.542, 8.977, 8.943], [6.936, 10.492, 12.243], [7.337, 3.072, 6.095], [9.196, 7.953, 7.641], [1.437, 8.235, 7.565], [0.28, 9.645, 12.901], [0.183, 1.659, 16.034], [0.099, 8.593, 19.828], [2.111, 0.558, 23.183], [0.358, 6.957, 23.607], [9.824, 6.446, 16.054], [2.114, 9.805, 21.599], [3.729, 0.555, 19.556], [5.612, 9.812, 21.596], [9.11, 0.559, 23.181], [5.611, 7.285, 21.796], [9.203, 10.0, 19.467], [5.611, 0.562, 23.18], [3.854, 6.011, 16.476], [5.384, 3.62, 17.606], [5.611, 2.035, 21.79], [9.189, 4.494, 15.838], [7.362, 8.399, 22.079], [7.362, 4.517, 23.552], [5.61, 5.812, 23.184], [0.362, 3.144, 22.081], [3.862, 4.516, 23.556], [9.254, 0.872, 17.925], [4.7, 7.613, 15.112], [7.154, 7.685, 17.903], [2.012, 8.034, 18.357], [7.39, 8.907, 19.85], [5.906, 6.374, 18.74], [4.873, 1.779, 15.839], [0.361, 4.514, 23.552], [9.112, 7.28, 21.786], [8.962, 8.843, 17.726], [7.364, 6.959, 23.606], [6.566, 0.989, 18.577], [7.362, 3.149, 22.078], [2.111, 7.278, 21.793], [0.604, 5.741, 18.992], [3.86, 8.397, 22.083], [9.247, 4.639, 19.406], [7.361, 9.767, 23.554], [0.36, 9.764, 23.55], [7.387, 3.808, 19.837], [2.111, 2.028, 21.792], [3.894, 8.53, 19.985], [5.439, 8.854, 17.967], [3.859, 6.957, 23.611], [5.476, 4.514, 19.424], [9.112, 2.031, 21.792], [0.079, 4.057, 14.614], [3.881, 3.368, 20.034], [2.165, 9.857, 19.467], [3.86, 3.148, 22.081], [3.93, 7.373, 18.184], [2.179, 3.381, 17.729], [0.563, 1.994, 18.027], [2.11, 5.808, 23.185], [5.61, 4.563, 21.598], [3.86, 1.708, 23.607], [3.862, 9.766, 23.556], [3.881, 3.934, 16.244], [7.36, 1.709, 23.605], [9.108, 9.808, 21.596], [2.032, 0.244, 17.517], [5.45, 10.148, 19.515], [9.112, 4.557, 21.595], [0.361, 1.706, 23.61], [0.364, 3.292, 19.909], [2.149, 4.418, 19.47], [3.595, 5.736, 19.268], [9.111, 5.81, 23.179], [0.55, 0.642, 19.614], [0.362, 8.394, 22.078], [2.113, 4.556, 21.6], [6.617, 1.895, 16.785], [2.651, 2.835, 14.962], [0.643, 2.261, 14.094], [0.064, 7.397, 17.864], [4.344, 7.06, 13.269], [9.22, 7.199, 14.016], [3.75, 1.268, 14.262], [9.598, 3.639, 17.681], [7.061, 9.521, 13.955], [9.414, 9.449, 11.968], [0.641, 8.98, 16.337], [9.67, 6.844, 11.525], [3.336, 8.563, 16.32], [7.59, 3.26, 15.576], [2.388, 10.458, 14.865], [9.739, 2.296, 12.504], [7.543, 0.461, 15.605], [8.183, 5.342, 14.164], [8.652, 6.341, 18.521], [9.501, 10.386, 16.066], [5.675, 5.171, 12.092], [6.631, 4.226, 13.547], [8.747, 8.821, 15.022], [6.454, 7.364, 16.031]]}, "structure_after_r2SCAN": {"cell_angstrom": [10.5, 10.5, 29.0], "elements": "O O O O Si O O Si O Si O Si O O O O O Si Si O O Si Si Si O Si O O O Si O O O Si Si O O O Si O Si O O Si O Si O O Si O O O O O Si O O O O O O Si O Si Si O O O Si O O Si O O Hf O O O O O Hf O Hf Hf O O O Hf Hf O Hf Hf O O Hf Hf O O O O O O O O O Hf O O Hf Hf O O O O O O O Hf O O O Hf Hf Hf O Hf Hf O O O Hf O O O Hf O O O Hf O Hf O Hf O Zr O Zr Zr O Zr Zr O Zr O O O O O O O O O O Zr O Zr O O", "tags": "111010101100111010101010011111110101000001110000000000011001110011110001112212122212112122222111111122121221212212112121112111222212211221112122111111111111111111111111", "positions_angstrom": [[2.886, 5.565, 11.714], [8.001, 8.232, 9.926], [2.072, 2.09, 12.567], [5.884, 2.443, 5.661], [1.695, 1.265, 11.239], [0.564, 1.267, 5.576], [7.082, 2.562, 11.989], [8.22, 1.629, 8.461], [9.039, 5.962, 9.208], [4.369, 6.272, 11.819], [4.979, 0.571, 7.426], [3.121, 4.092, 7.844], [4.858, 4.582, 14.568], [0.153, 8.833, 9.826], [0.26, 8.362, 13.526], [8.508, 2.124, 5.421], [9.986, 0.442, 13.93], [9.2, 8.319, 6.038], [1.501, 8.262, 9.147], [8.0, 7.351, 5.432], [5.699, 0.956, 10.06], [5.835, 0.018, 8.679], [9.393, 8.407, 10.759], [1.862, 1.843, 8.938], [3.276, 1.653, 5.792], [4.288, 7.99, 9.166], [8.5, 2.031, 9.972], [3.112, 4.762, 9.31], [0.581, 4.741, 10.628], [2.05, 5.406, 10.356], [8.584, 4.427, 11.242], [1.578, 6.761, 9.669], [7.012, 6.582, 7.709], [9.626, 5.486, 10.63], [3.934, 6.487, 6.331], [2.96, 8.885, 9.513], [9.583, 1.3, 7.658], [5.411, 6.386, 5.636], [4.66, 1.943, 6.611], [0.157, 7.94, 5.389], [6.974, 6.236, 6.108], [1.244, 10.336, 11.899], [2.944, 1.44, 10.131], [8.623, 2.802, 11.375], [1.915, 0.639, 7.846], [9.534, 1.0, 6.054], [1.792, 3.168, 7.976], [2.84, 7.321, 5.471], [8.152, 7.243, 8.669], [7.395, 0.229, 8.273], [2.162, 9.77, 5.586], [4.149, 7.168, 7.772], [7.429, 4.682, 5.79], [3.195, 5.057, 6.556], [1.643, 8.293, 5.968], [4.472, 9.835, 14.201], [4.633, 7.06, 10.42], [9.048, 9.944, 5.787], [7.467, 2.858, 7.703], [7.244, 7.789, 13.008], [4.805, 1.864, 12.57], [1.518, 10.033, 16.081], [4.41, 3.12, 7.7], [1.981, 0.748, 6.201], [5.992, 1.286, 11.637], [0.65, 1.775, 10.052], [5.526, 8.988, 8.936], [6.652, 10.503, 12.305], [7.337, 3.072, 6.095], [9.196, 7.953, 7.641], [1.437, 8.235, 7.565], [0.027, 9.817, 12.881], [-0.49, 2.166, 15.812], [-0.582, 8.976, 19.595], [1.43, 0.937, 22.935], [-0.322, 7.336, 23.36], [9.425, 6.551, 15.896], [1.434, 10.184, 21.351], [3.055, 0.884, 19.29], [4.931, 10.191, 21.348], [8.429, 0.938, 22.933], [4.931, 7.664, 21.548], [8.489, 10.381, 19.201], [4.93, 0.941, 22.932], [3.351, 6.339, 16.182], [4.935, 3.878, 17.421], [4.93, 2.414, 21.542], [8.984, 4.528, 15.524], [6.682, 8.778, 21.831], [6.681, 4.896, 23.304], [4.93, 6.19, 22.936], [-0.318, 3.524, 21.833], [3.182, 4.895, 23.308], [8.563, 1.243, 17.61], [4.034, 7.888, 14.916], [6.519, 8.075, 17.704], [1.362, 8.354, 18.173], [6.72, 9.178, 19.602], [5.264, 6.709, 18.41], [4.605, 1.985, 15.692], [-0.319, 4.894, 23.305], [8.431, 7.659, 21.539], [8.326, 9.206, 17.48], [6.684, 7.338, 23.358], [6.115, 1.232, 18.515], [6.681, 3.528, 21.831], [1.431, 7.656, 21.545], [-0.062, 6.097, 18.798], [3.179, 8.776, 21.835], [8.58, 5.031, 19.179], [6.681, 10.146, 23.306], [-0.321, 10.143, 23.302], [6.73, 4.175, 19.627], [1.431, 2.407, 21.544], [3.24, 8.877, 19.746], [4.79, 9.213, 17.728], [3.178, 7.336, 23.363], [4.827, 4.858, 19.176], [8.432, 2.41, 21.544], [-0.026, 4.321, 14.317], [3.225, 3.727, 19.782], [1.459, 10.194, 19.235], [3.18, 3.527, 21.833], [3.281, 7.738, 17.97], [1.445, 3.698, 17.545], [-0.112, 2.376, 17.854], [1.43, 6.187, 22.937], [4.93, 4.942, 21.35], [3.18, 2.087, 23.359], [3.182, 10.145, 23.308], [3.561, 4.227, 15.955], [6.68, 2.088, 23.357], [8.428, 10.187, 21.348], [1.336, 0.596, 17.327], [4.769, 10.494, 19.29], [8.432, 4.936, 21.347], [-0.32, 2.085, 23.363], [-0.309, 3.654, 19.695], [1.488, 4.766, 19.223], [2.958, 6.057, 18.962], [8.43, 6.19, 22.931], [-0.177, 0.986, 19.39], [-0.318, 8.773, 21.83], [1.433, 4.936, 21.352], [6.314, 2.105, 16.679], [2.422, 3.028, 14.85], [0.546, 2.452, 14.016], [-0.58, 7.723, 17.64], [4.237, 7.254, 13.092], [8.956, 7.331, 13.875], [3.598, 1.311, 14.109], [8.92, 3.967, 17.522], [6.559, 9.393, 13.925], [9.249, 9.542, 11.865], [0.056, 9.3, 16.164], [9.627, 6.906, 11.514], [2.703, 8.903, 16.128], [7.292, 3.33, 15.313], [1.85, 10.91, 14.762], [9.785, 2.408, 12.357], [6.969, 0.527, 15.465], [7.945, 5.406, 13.972], [8.009, 6.746, 18.308], [8.96, 10.695, 15.788], [5.557, 5.206, 11.991], [6.407, 4.208, 13.456], [8.359, 8.987, 14.828], [5.87, 7.934, 15.674]]}, "run_times": ["melt and quench of 2 cells with the learned potential PET-MAD, 64 runs (168 atoms): 2,068 to 5,684 s each on 4 vCPUs (AMD EPYC, Intel Xeon).", "r²SCAN relaxation, 127 runs (168 atoms): 86 to 1,013 s each on 16 vCPUs (AMD EPYC, Intel Xeon).", "HSE06 single point, 4 runs (168 atoms): 453 to 601 s each on 16 vCPUs (AMD EPYC)."]}